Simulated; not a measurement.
{"material": "amorphous Ti₆₇Ta₂₈Pb₅ oxide", "nominal_atomic_percent": {"O": 67.64, "Pb": 1.62, "Ta": 9.06, "Ti": 21.68}, "how_its_cells_were_made": "The learned potential PET-MAD-S 1.6 cooled 6 melts of about 100 atoms (starting temperature 3400 to 4400 K) at 76 to 97 K/ps, with its pressure corrected to DFT's, to 45% of their starting temperature, and then to 300 K in a few ps. VASP, in r²SCAN+rVV10 without spin, then relaxed each glass's atoms and volume at 0 K. Springs kept the hot anions from pairing. So fast a quench leaves more disorder than a real glass has, and the composition may really crystallise or unmix.", "cells": 6, "density": {"method": "The volume that VASP's r²SCAN+rVV10 gave after the learned potential's quench.", "known_error": "It was 4% from the measured density (root mean square) in 45 oxide glasses and dense films.", "g_per_cm3": 5.51}, "thermal_conductivity": {"method": "Calculated by the harmonic theory of Allen and Feldman, in r²SCAN+rVV10 without spin, by our plane-wave PAW DFT code. That relaxed each cell's atoms again at its volume, to 0.003 eV/Å, and found its force constants by perturbation theory, at 500 eV and Γ. They were interpolated to 4×4×4 wavevectors, with the long-ranged forces of the Born charges. A mode's diffusivity sums its couplings to the others by the heat flux, and we gave that sum's delta function a Gaussian's standard deviation of 1.1 to 1.2 meV, which is four spacings of the lower half of the modes. The modes have Bose–Einstein statistics, and the structure is frozen at every temperature. Anharmonicity, the long free paths of sound waves, any electrons' heat and a film's interfaces are left out.", "known_error": "It usually reads low, and it failed its check on films. For about 55 bulk oxide glasses at room temperature, it gave a median 0.8 of the measured value, and 0.65 to 1.1 for eight in ten. About a quarter of those were measured as diffusivities, which we multiplied by our own heat capacities. For 19 oxide and nitride films the median was 0.8 too, but that range was 0.5 to 1.6, and it predicted the changes between one laboratory's films no better than assuming none. In–Zn and In–Ga–Zn oxides read 0.45 to 0.75, and no oxide of Hf or Zr could be checked. Other temperatures are nearly unchecked, and the cold values can be much lower still, as Si₃N₄'s was at 100 K.", "numerical_tests": "In tests on three to fourteen oxide cells each, other k-points, a higher cutoff or HSE06 moved the value at 300 K by under 2%. Twice the atoms moved Al₂O₃'s by 2%, and SiO₂'s by −1 ± 8%. VASP's force constants, with our own sum, agreed within 3% in two cells.", "cautions": ["Some of these results are doubtful; see the notes after them."], "at_300_k_w_per_m_k": 0.898, "its_standard_error_over_the_cells": 0.02, "by_cell_at_300_k_w_per_m_k": {"1": 0.871, "2": 0.885, "3": 0.843, "4": 0.92, "5": 0.95, "6": 0.919}, "thermal_diffusivity_at_300_k_mm2_per_s": 0.364, "by_temperature_w_per_m_k": {"100 K": 0.409, "150 K": 0.592, "200 K": 0.727, "250 K": 0.826, "300 K": 0.898, "400 K": 0.99, "500 K": 1.04, "600 K": 1.07}, "notes_on_the_results": {"cautions": ["In cell 4, some interpolated modes away from Γ are imaginary, and are left out."]}}, "minimum_thermal_conductivity": {"method": "Cahill and Pohl's formula, for comparison, with the speeds of sound from Voigt's averages of VASP's r²SCAN+rVV10 elastic constants. For those a learned potential proposed how the ions follow a strain.", "known_error": "For about 75 oxides and nitrides, the value at 300 K was a median 1.0 times the measured one, and 0.7 to 1.6 for eight in ten. Such cells' Young's moduli average about a fifth under the measured ones, so the speeds are probably a tenth low.", "longitudinal_and_transverse_speeds_km_per_s": [4.92, 2.66], "at_300_k_w_per_m_k": 0.96, "at_high_temperature_w_per_m_k": 1.1}, "thermodynamics": {"method": "Our harmonic sums over the same r²SCAN+rVV10 modes of our DFT code, at constant volume.", "known_error": "They weren't checked against measurements. They leave out anharmonicity, expansion, the glass transition and the configurational entropy.", "heat_capacity_j_per_g_k": {"100 K": 0.175, "150 K": 0.271, "200 K": 0.347, "250 K": 0.405, "300 K": 0.448, "400 K": 0.504, "500 K": 0.537, "600 K": 0.557}, "vibrational_entropy_at_300_k_j_per_k_and_mole_of_atoms": 18.7, "zero_point_energy_mev_per_atom": 72.6}, "vibrations": {"method": "Our sums over the same harmonic r²SCAN+rVV10 modes and Allen–Feldman diffusivities of our DFT code, with the cells pooled. A participation ratio is 1 where all atoms share a mode's energy equally.", "known_error": "They weren't checked against measurements. In four cells of various glasses, VASP's wavenumbers agreed within about 5 cm⁻¹ (root mean square). So small a cell describes the lowest band poorly, and overstates a localised mode's participation ratio.", "columns": ["per cent of the modes", "their mean diffusivity in mm²/s", "per cent of the conductivity at 300 K", "their mean participation ratio at Γ", "per cent of the infrared intensity at Γ, by the Born charges of every cell"], "by_wavenumber_per_cm": {"0 to 50": [1.9, 0.735, 5.2, 0.11, 0.2], "50 to 100": [6.5, 0.471, 11.4, 0.19, 0.8], "100 to 150": [7.4, 0.409, 11.0, 0.33, 1.8], "150 to 200": [8.1, 0.392, 11.2, 0.43, 3.8], "200 to 250": [8.6, 0.385, 11.3, 0.44, 5.7], "250 to 300": [8.7, 0.379, 10.7, 0.44, 8.1], "300 to 350": [7.8, 0.359, 8.6, 0.45, 8.8], "350 to 400": [6.8, 0.319, 6.3, 0.4, 8.5], "400 to 450": [7.1, 0.305, 5.8, 0.38, 10.5], "450 to 500": [6.6, 0.287, 4.7, 0.37, 8.0], "500 to 550": [5.9, 0.263, 3.5, 0.33, 9.0], "550 to 600": [5.4, 0.268, 3.0, 0.32, 10.3], "600 to 650": [4.9, 0.259, 2.4, 0.29, 9.1], "650 to 700": [3.5, 0.222, 1.3, 0.24, 5.1], "700 to 750": [2.2, 0.28, 0.9, 0.25, 2.8], "750 to 800": [2.1, 0.361, 1.0, 0.26, 2.1], "800 to 850": [2.2, 0.332, 0.9, 0.25, 2.1], "850 to 900": [2.1, 0.292, 0.6, 0.18, 1.5], "900 to 950": [1.5, 0.23, 0.3, 0.12, 1.4], "950 to 1000": [0.8, 0.133, 0.1, 0.06, 0.4]}}, "dielectric_response": {"method": "Perturbation theory in r²SCAN+rVV10 by our DFT code, on a shifted 2×2×2 mesh, with the ions' part from the harmonic modes at Γ. One soft mode can dominate that part in a cell, so these are medians over every cell.", "known_error": "These weren't themselves checked against measurements. In 356 oxide cells both constants were a median 2% above those of a method in VASP, whose static constant erred by about 25% against measured oxides. That one was 1.6 to 1.8 times too high for five of nine films with much La or Zr, and only 0.4 to 0.6 of the four highest measured constants, those of Nb₂O₅, SrTa₂O₆, LaLuO₃ and a bismuth borate.", "electronic_dielectric_constant": 5.22, "static_dielectric_constant": 31.0, "mean_born_charges_e": {"O": -2.63, "Pb": 3.36, "Ta": 6.47, "Ti": 5.24}}, "run_times": ["r²SCAN+rVV10 relaxation, perturbation theory with a field and Allen–Feldman sums in our DFT code, 6 runs (98 to 103 atoms): 494 to 728 s each on 16 vCPUs (AMD EPYC)."]}